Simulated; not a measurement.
{"formula": "CrFe3Ir12", "space_group": "P4/mmm", "property": "relaxed structure and formation energy", "method": {"name": "r²SCAN", "program": "dft", "known_error": "On magnetic metals in our tests, it missed measured formation enthalpies by 0.08 eV per atom and volumes by 2% on average. Its competing phases and elements may have used any of our builds. Put on one zero, their energies agreed within 0.13 meV per atom in nine of ten, but about one magnetic run in fifty ended in another state."}, "notes": ["A learned potential took the relaxation's first steps, and DFT finished it. No distortion of lower symmetry was looked for, except any that an order of spins or orbitals brings, so the crystal may be unstable against one.", "The values with spin–orbit coupling rest on a further run, with no atom moved and the spins started along c. All the others leave it out.", "The hull is built from a list of measured and predicted phases of these elements, in the same method. Most of those were relaxed by a learned potential and then loosely by DFT, which in a few left the potential's cell as it was.", "In our tests the cohesive energies of 22 transition metals missed by 0.4 eV per atom on average, and a compound carries its elements' errors in proportion.", "The states at the Fermi level are averaged over about 0.1 eV.", "A label such as Fe1 counts that element's sites, in the structure's order.", "The formation energy is relative to antiferromagnetic bcc Cr, ferromagnetic bcc Fe and fcc Ir.", "Our list of phases has no other structure of this formula, so none was compared.", "r²SCAN puts the magnetic metals Cr, Fe and Co too low in energy beside many of their compounds, so one that has been made can seem unstable, most of all where that element is among its competing phases. In our tests, the formation energies of CoSb, Co₂P, Zr₂Co, HfCo₂, FeGe, FeSi and Cr₃Si lay about 0.1 to 0.2 eV per atom above measured ones, but those of Pt's alloys with Cr or Fe (CrPt₃, FePt, FePt₃ and Fe₃Pt) lay about as far below.", "r²SCAN can give a metal moments that are too large, or that the real one lacks, and can choose the wrong order."], "values": {"formation_energy_eV_per_atom": -0.124, "energy_above_hull_meV_per_atom": 25, "cohesive_energy_eV_per_atom": 6.56, "band_gap_eV": 0.0, "states_at_fermi_level_per_eV_per_atom": 0.81, "unenhanced_sommerfeld_coefficient_mJ_per_K2_per_mol_of_atoms": 1.91, "density_g_per_cm3": 19.02, "volume_Å3_per_atom": 13.79, "magnetic_order": "ferrimagnetic", "kind_of_order_is_decided_in_this_method": true, "net_moment_μB_per_formula_unit": 2.46, "formation_energy_with_spin_orbit_eV_per_atom": -0.128, "band_gap_with_spin_orbit_eV": 0.0, "states_at_fermi_level_with_spin_orbit_per_eV_per_atom": 0.83, "dimensions_of_bonding": 3, "is_polar": false, "nearest_neighbours_Å": {"Fe–Ir": 2.65, "Cr–Ir": 2.68, "Ir–Ir": 2.68}, "neighbours": {"Cr": "12 Ir (8 at 2.68 and 4 at 2.69 Å) [cuboctahedron]", "Fe1 and Fe2": "12 Ir at 2.65 to 2.74 Å [cuboctahedron]", "Ir1": "8 Ir at 2.68 Å and 4 Cr at 2.69 Å [cuboctahedron]", "Ir2, Ir3 and Ir5": "8 Ir at 2.69 to 2.70 Å and 4 Fe at 2.65 to 2.69 Å [cuboctahedron]", "Ir4": "2 Cr at 2.68 Å, 8 Ir (2 at 2.68, 4 at 2.69 and 2 at 2.70 Å) and 2 Fe at 2.74 Å [cuboctahedron]"}, "shortest_distances_of_other_pairs_Å": {"Fe–Fe": 3.75, "Cr–Cr": 3.81, "Cr–Fe": 3.85}, "lowest_mixture_of_other_formulas": [{"formula": "CrIr7", "space_group": "Fm-3m", "share_of_atoms": 0.5, "formation_energy_eV_per_atom": -0.14, "structure_is_from": "Alexandria"}, {"formula": "FeIr", "space_group": "Pm-3m", "share_of_atoms": 0.333, "formation_energy_eV_per_atom": -0.2, "structure_is_by_analogy": true}, {"formula": "FeIr7", "space_group": "Fm-3m", "share_of_atoms": 0.167, "formation_energy_eV_per_atom": -0.071, "structure_is_from": "Alexandria"}], "energy_above_that_mixture_meV_per_atom": 25}, "structure": {"cell": {"a": 3.81, "c": 15.198}, "sites": [["Cr", "1a", 0, 0, 0], ["Fe", "1b", 0, 0, 0.5], ["Fe", "2g", 0, 0, 0.2534], ["Ir", "1c", 0.5, 0.5, 0], ["Ir", "1d", 0.5, 0.5, 0.5], ["Ir", "2h", 0.5, 0.5, 0.2494], ["Ir", "4i", 0, 0.5, 0.1236], ["Ir", "4i", 0, 0.5, 0.375]], "relaxed_in": "r²SCAN", "before_relaxation": {"source": "a calculated one from the Alexandria database", "space_group": "P4/mmm", "cell": {"a": 3.818, "c": 15.302}, "sites": [["Cr", "1a", 0, 0, 0], ["Fe", "1b", 0, 0, 0.5], ["Fe", "2g", 0, 0, 0.2527], ["Ir", "1c", 0.5, 0.5, 0], ["Ir", "1d", 0.5, 0.5, 0.5], ["Ir", "2h", 0.5, 0.5, 0.2494], ["Ir", "4i", 0, 0.5, 0.1231], ["Ir", "4i", 0, 0.5, 0.3747]]}}, "run_times": {"relaxation_and_ground_state": ["The learned potential PET-OMat, first guess at the structure, which DFT may not use (16 atoms): 9 s on 4 vCPUs (Intel Xeon).", "r²SCAN single point, 7 runs (16 atoms): from 11 s (36 k-points, spin-polarised) to 27 s (200 k-points, spin-polarised, light settings) on 4 vCPUs (AMD EPYC), summing to 2.4 min.", "r²SCAN single point, 16 runs (spin-polarised): from 12 s (16 atoms, 256 k-points, light settings) to 47 s (16 atoms, 972 k-points) on 16 vCPUs, summing to 6.5 min.", "r²SCAN relaxation, 2 runs (16 atoms, 196 k-points, spin-polarised, 5 steps): 20 to 27 s each on 16 vCPUs (AMD EPYC).", "r²SCAN single point, 2 runs (16 atoms, spin-polarised, light settings): 20 s (196 k-points) and 24 s (200 k-points) on 16 vCPUs (AMD EPYC).", "r²SCAN single point with band energies (16 atoms, 972 k-points, bands at 111 k-points, spin-polarised): 47 s on 16 vCPUs (AMD EPYC).", "r²SCAN single point with density of states (16 atoms, 98 k-points, 784-point k-mesh for the density of states, spin-polarised): 21 s on 16 vCPUs (AMD EPYC).", "r²SCAN+SOC single point with density of states (16 atoms, 98 k-points, 784-point k-mesh for the density of states): 72 s on 16 vCPUs (AMD EPYC).", "Together these used 2.9 vCPU-hours."]}}